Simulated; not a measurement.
{"material": "amorphous Si₄O₅N₂", "defect": "Si in place of O", "method": "These results are calculated by density functional theory, in the hybrid HSE06 unless a key names another functional. The film is modelled by 6 periodic cells, with no surface, which were chosen from 32 for a low energy, a wide gap and few dangling bonds. First learned NEP potentials quenched them from the melt at about 4 K/ps and a chosen density, with springs against gas molecules, and the learned PET-MAD-S 1.6 annealed those. r²SCAN then aged each by keeping whichever of over 100 local disturbances lowered it, and r²SCAN+rVV10 relaxed it to zero stress. Plain r²SCAN then relaxed its atoms once more. Each site is a random O atom of a cell. The film only relaxes about the defect, and isn't melted or annealed with it, so an impurity that was there during growth may be bonded otherwise. Our plane-wave PAW DFT code relaxed each charge at fixed volume and spin, first in r²SCAN (500 eV) from distorted starts and from the neighbouring charges' structures, and then in HSE06 (450 eV) from the best of those, at the k-point (¼, ¼, ¼), with Γ too for the band edges. Spin–orbit coupling and zero-point motion are left out. Charged cells have Kumagai and Oba's correction, and vertical levels that of Gake et al., both in our own code, with the film's dielectric constants from perturbation theory in r²SCAN, at Γ in one to three of its cells.", "known_error": "In our tests, mostly on vacancies, H and main-group guests in oxides and nitrides, a site's thermodynamic level in HSE06 moved by 0.05 eV in VASP at the same structures (root mean square), by 0.2 in a cell four times as large, and by 0.2 with 60% more starts, which moved a mean of six sites by 0.1. Most hardly moved, and a few by 1 eV or more. Those starts moved HSE06's vertical levels by 0.4 eV, and formation energies in both HSE06 and r²SCAN by 0.2, apart from two sites in Si₃N₄. Where we compared them, HSE06's gaps of such cells lay from about 1.5 eV under measured ones (SiO₂ and AlN) to about 1 over (Nb₂O₅), so whether a level near an edge is in a real film's gap isn't settled.", "check_against_measurements": "We found no measured level of an identified defect in an amorphous nitride. In HSE06, eleven vertical levels in amorphous oxides were 0.9 eV from measured absorption, photoemission and detrapping energies (root mean square), which misses our bar of 0.6, though an absorption also has the attraction that these leave out. The error in a change was 1.2 eV, against 2.1 for predicting none. HSE06's thermodynamic levels in two silicate glasses failed against redox potentials in melts: under 80% of pairs were in order, and changes were worse than predicting none. A melt compensates each charge and these cells don't, and the errors follow the defect's charge, by about 1 eV for each unit.", "warnings": ["Some of these results are doubtful; see the notes after them."], "definitions": "A level is the Fermi level at which two relaxed charges are equal in energy, whatever barrier lies between them. A vertical level keeps the atoms of its first charge, and has no attraction between electron and hole. Each method's edges are its own highest filled and lowest empty levels of the same cell with nothing added. They can be tail states, and they and the film's own traps can lie on the miscoordinated atoms that a fast quench leaves. U is the level at which a charge gains an electron less that at which it loses one. It is given only at sites where every carrier is on or beside the defect, so its mean needn't be the difference of the mean levels. A carrier counts as spread if under about half of it lies in a sphere of 15 atoms' volume. So small a cell can't hold a shallow, hydrogen-like state. A state with no unpaired electron is spin-restricted. Each method has its own state of each charge, which is the lowest that it found, except that one with a spread carrier has to be 0.7 eV lower to count, and one with a carrier trapped elsewhere 0.5 eV. Charges that weren't tried can be lower, as the film itself can trap further carriers. A bond is any contact within 0.45 Å of the covalent radii's sum that no third atom bridges at over 80°. Formation energies have the Fermi level at the method's own valence edge, and exchange atoms with Si and O₂ molecules. They leave out what the glass itself gained, where undoing the defect shows a gain. An atom's spin or share is that in its Voronoi cell.", "charges_tried": ["+2", "+1", "0", "−1", "−2"], "site": "4 of 6", "place_angstrom": [10.79, 8.93, 5.56], "bonds_of_the_O_that_was_there_in_r2scan": "Si at 1.61, Si at 1.62 Å", "the_host_cells_atoms_by_number_of_bonds_in_r2scan": {"N": {"3": 20}, "O": {"2": 50}, "Si": {"4": 40}}, "structure_before_relaxing_made_from_the_r2scan_host": {"lattice_angstrom": [[11.634, 0.081, 0.13], [0.072, 10.887, 0.218], [0.131, 0.229, 11.407]], "positions_angstrom": {"N1": [5.5, 7.4, 11.11], "N2": [5.78, 10.94, 4.86], "N3": [0.69, 7.97, 0.64], "N4": [2.12, 9.98, 9.23], "N5": [9.8, 7.62, 12.07], "N6": [10.91, 5.09, 2.33], "N7": [3.94, 0.5, 9.6], "N8": [4.57, 8.75, 9.26], "N9": [9.28, 4.69, 0.34], "N10": [4.95, 4.87, 10.03], "N11": [6.13, 4.45, 7.3], "N12": [11.59, 7.49, 3.46], "N13": [0.51, 0.34, 4.69], "N14": [11.84, 6.14, 11.01], "N15": [1.89, 5.86, 1.93], "N16": [-0.2, 3.01, 0.3], "N17": [7.74, 4.02, 9.64], "N18": [2.92, 6.78, 10.64], "N19": [6.68, 0.52, 10.71], "N20": [10.61, 3.16, 5.19], "O21": [3.92, 6.02, 3.93], "O22": [7.98, 4.08, 4.97], "O23": [8.92, 4.46, 7.3], "O24": [6.73, 4.95, 0.52], "O25": [9.63, 2.28, 8.35], "O26": [8.79, 9.92, 0.2], "O27": [10.57, 6.12, 5.68], "O28": [1.85, 9.17, 4.85], "O29": [2.54, 2.8, 7.56], "O30": [9.46, 2.97, 2.76], "O31": [3.2, 11.35, 3.69], "O32": [6.92, 0.56, 2.13], "O33": [2.06, 4.56, 9.42], "O34": [8.93, 7.74, 4.4], "O35": [6.54, 7.03, 8.44], "O36": [5.43, 2.13, 3.46], "O37": [8.08, 1.61, 4.38], "O38": [3.67, 5.8, 7.96], "O39": [4.35, 5.2, 1.32], "O40": [0.36, 2.37, 2.86], "O41": [11.3, 8.68, 9.73], "O42": [5.16, 6.63, 6.15], "O43": [5.59, 2.44, 9.02], "O44": [0.9, 9.08, 7.18], "O45": [1.57, 0.88, 11.17], "O46": [10.46, 4.46, 9.43], "O47": [3.73, 4.32, 5.83], "O48": [0.88, 5.04, 4.41], "O49": [5.04, 1.81, 0.3], "O50": [1.63, 2.74, 5.1], "O51": [3.3, 9.46, 11.58], "O52": [7.85, 8.63, 2.26], "O53": [4.09, 7.69, 2.33], "O54": [0.49, 4.34, 7.08], "O55": [3.92, 1.74, 5.64], "O56": [10.64, 1.11, 10.55], "O57": [4.25, 10.2, 7.05], "O58": [8.82, 10.91, 9.17], "O59": [4.41, 8.71, 4.84], "O60": [7.68, 6.39, 6.2], "O61": [1.29, 9.88, 2.48], "O62": [11.31, 11.01, 8.44], "O63": [7.36, 8.97, 9.81], "O64": [6.49, 8.84, 6.5], "O65": [0.68, 2.49, 9.22], "O66": [7.64, 2.49, 0.63], "O67": [10.43, 9.51, 2.14], "O68": [8.31, 6.04, 2.57], "O69": [6.32, 7.25, 3.83], "Si70": [7.95, 4.17, 11.35], "Si71": [6.58, 1.28, 0.72], "Si72": [6.5, 7.27, 6.83], "Si73": [11.42, 4.7, 5.72], "Si74": [4.72, 7.48, 3.86], "Si75": [5.26, 1.36, 10.18], "Si76": [3.51, 6.12, 2.35], "Si77": [9.15, 8.89, 1.35], "Si78": [1.83, 10.48, 3.87], "Si79": [2.94, 2.93, 6.01], "Si80": [4.4, 1.12, 4.25], "Si81": [6.09, 8.05, 9.62], "Si82": [3.78, 10.1, 8.61], "Si83": [0.57, 9.61, 8.66], "Si84": [5.26, 9.67, 5.84], "Si85": [7.92, 10.36, 10.37], "Si86": [3.96, 8.17, 10.79], "Si87": [9.54, 5.86, 1.53], "Si88": [7.63, 4.78, 6.4], "Si89": [11.87, 8.76, 2.27], "Si90": [5.44, 5.73, 11.47], "Si91": [0.53, 9.64, 5.71], "Si92": [7.81, 7.39, 3.3], "Si93": [6.11, 3.98, 9.0], "Si94": [10.92, 4.71, 10.96], "Si95": [0.54, 5.82, 3.02], "Si96": [-0.7, 3.27, 1.98], "Si97": [10.08, 0.9, 9.03], "Si98": [10.47, 7.53, 4.8], "Si99": [3.39, 5.48, 9.53], "Si100": [2.67, 10.72, 10.69], "Si101": [0.36, 1.9, 10.71], "Si102": [11.21, 7.77, 11.09], "Si103": [0.3, 2.05, 4.48], "Si104": [6.72, 1.08, 3.67], "Si105": [1.36, 3.61, 8.29], "Si106": [9.04, 2.97, 4.35], "Si107": [9.17, 3.78, 8.72], "Si108": [1.47, 6.44, 0.34], "Si109": [4.63, 5.24, 6.79], "Si110": [10.79, 8.93, 5.56]}}, "gap_in_hse06_ev": 5.61, "gap_in_r2scan_ev": 4.63, "levels": [{"charges": "+2/+1", "above_valence_edge_in_hse06_ev": 1.13, "below_conduction_edge_in_hse06_ev": 4.48, "above_valence_edge_in_r2scan_ev": 0.4}, {"charges": "+1/0", "above_valence_edge_in_hse06_ev": 1.82, "below_conduction_edge_in_hse06_ev": 3.78, "above_valence_edge_in_r2scan_ev": 1.26}, {"charges": "0/−1", "above_valence_edge_in_hse06_ev": 4.23, "below_conduction_edge_in_hse06_ev": 1.38, "above_valence_edge_in_r2scan_ev": 3.45, "notes_on_hse06": ["Here the spin changes on the atoms beside the Si, and hardly on the Si itself."]}, {"charges": "−1/−2", "above_valence_edge_in_hse06_ev": 5.43, "below_conduction_edge_in_hse06_ev": 0.17, "above_valence_edge_in_r2scan_ev": 4.77, "notes_on_hse06": ["Here the spin changes on the atoms beside the Si, and hardly on the Si itself."]}], "vertical_levels": [{"from_charge": "+2", "to_charge": "+1", "above_valence_edge_in_hse06_ev": 3.51, "below_conduction_edge_in_hse06_ev": 2.1}, {"from_charge": "+1", "to_charge": "+2", "above_valence_edge_in_hse06_ev": -0.9, "below_conduction_edge_in_hse06_ev": 6.51, "notes_on_hse06": ["Here it lies within the valence band."]}, {"from_charge": "+1", "to_charge": "0", "above_valence_edge_in_hse06_ev": 2.71, "below_conduction_edge_in_hse06_ev": 2.89}, {"from_charge": "0", "to_charge": "+1", "above_valence_edge_in_hse06_ev": 1.0, "below_conduction_edge_in_hse06_ev": 4.61}, {"from_charge": "0", "to_charge": "−1", "above_valence_edge_in_hse06_ev": 5.67, "below_conduction_edge_in_hse06_ev": -0.07, "notes_on_hse06": ["Here it lies within the conduction band."]}, {"from_charge": "−1", "to_charge": "0", "above_valence_edge_in_hse06_ev": 2.87, "below_conduction_edge_in_hse06_ev": 2.73}, {"from_charge": "−1", "to_charge": "−2", "above_valence_edge_in_hse06_ev": 6.44, "below_conduction_edge_in_hse06_ev": -0.83, "notes_on_hse06": ["Here it lies within the conduction band."]}, {"from_charge": "−2", "to_charge": "−1", "above_valence_edge_in_hse06_ev": 4.4, "below_conduction_edge_in_hse06_ev": 1.21}], "u_by_charge_in_hse06_ev": {"+1": 0.7, "0": 2.4, "−1": 1.21}, "states_in_hse06": [{"charge": "+2", "unpaired_electrons": 0, "carriers": "on or beside the defect", "lowest_of_the_charges_tried_at_fermi_levels": "below 1.13 eV", "formation_energy_in_r2scan_ev": 4.52, "correction_included_in_hse06_ev": 1.39, "bonds_of_the_added_Si": "O at 1.64, O at 1.64, Si at 2.33, Si at 2.41 Å", "new_bonds_between_anions": ["O28–Si110 at 1.64 Å", "O44–Si110 at 1.64 Å"], "unpaired_electrons_tried_in_either_method": [0, 2], "starts": {"HSE06": 1, "r²SCAN": 13}, "largest_force_ev_per_angstrom": 0.027, "relaxed_positions_of_atoms_that_moved_over_0.15_angstrom": {"N3": [0.7, 7.96, 0.79], "N4": [2.22, 9.82, 9.11], "N5": [9.78, 7.67, 12.22], "N8": [4.71, 8.82, 9.25], "N9": [9.21, 4.74, 0.46], "N13": [0.44, 0.47, 4.84], "N14": [11.83, 6.09, 11.18], "N16": [-0.35, 2.91, 0.25], "N17": [7.6, 4.29, 9.73], "N18": [2.65, 7.09, 10.32], "O21": [4.14, 5.96, 3.89], "O23": [8.85, 4.29, 7.33], "O24": [6.6, 4.99, 0.67], "O25": [9.2, 2.3, 8.89], "O27": [10.41, 5.93, 5.69], "O28": [1.79, 9.07, 5.35], "O31": [3.11, 11.2, 4.08], "O33": [1.99, 4.68, 9.35], "O34": [9.14, 8.01, 4.72], "O39": [4.12, 5.22, 1.17], "O41": [11.54, 8.44, 9.86], "O44": [1.24, 7.77, 7.62], "O46": [10.34, 4.57, 9.48], "O52": [8.03, 8.77, 2.51], "O55": [4.02, 1.81, 5.74], "O56": [10.88, 0.84, 10.27], "O58": [8.97, 10.65, 9.14], "O61": [1.33, 9.71, 2.88], "O62": [10.91, 11.69, 7.74], "O63": [7.46, 8.85, 10.03], "O68": [8.52, 6.19, 2.89], "O69": [6.48, 7.38, 3.95], "Si70": [7.86, 4.27, 11.44], "Si74": [4.87, 7.46, 3.85], "Si77": [9.22, 8.99, 1.47], "Si78": [1.77, 10.32, 4.29], "Si83": [1.42, 8.32, 9.13], "Si87": [9.55, 5.89, 1.68], "Si89": [11.89, 8.72, 2.44], "Si91": [-0.03, 10.72, 6.52], "Si92": [8.02, 7.57, 3.58], "Si98": [10.62, 7.41, 5.04], "Si99": [3.33, 5.58, 9.4], "Si102": [11.19, 7.71, 11.29], "Si107": [9.01, 3.89, 8.86], "Si110": [12.21, 8.56, 6.42]}}, {"charge": "+1", "unpaired_electrons": 1, "carriers": "on or beside the defect", "lowest_of_the_charges_tried_at_fermi_levels": "above 1.13 eV and below 1.82 eV", "formation_energy_in_r2scan_ev": 4.91, "correction_included_in_hse06_ev": 0.46, "bonds_of_the_added_Si": "O at 1.60, O at 1.63, Si at 2.30, Si at 2.42 Å", "new_bonds_between_anions": ["O28–Si110 at 1.63 Å", "O44–Si110 at 1.60 Å"], "atoms_with_most_spin": [{"atom": "Si91", "spin": 0.54, "from_the_added_atom_angstrom": 2.4, "bonds": "N at 1.70, Si at 2.42 Å"}, {"atom": "Si110", "spin": 0.19}], "unpaired_electrons_tried_in_either_method": [1, 3], "starts": {"HSE06": 1, "r²SCAN": 16}, "largest_force_ev_per_angstrom": 0.028, "relaxed_positions_of_atoms_that_moved_over_0.15_angstrom": {"N13": [0.33, 0.59, 4.52], "O27": [10.44, 5.97, 5.68], "O28": [1.63, 9.24, 5.29], "O31": [3.09, 11.26, 4.02], "O34": [9.05, 7.92, 4.58], "O40": [0.49, 2.61, 2.71], "O41": [11.22, 8.85, 9.99], "O44": [0.55, 8.42, 7.52], "O52": [7.96, 8.74, 2.42], "O56": [10.75, 1.0, 10.5], "O61": [1.35, 9.73, 2.77], "O62": [11.32, 10.91, 8.32], "O68": [8.43, 6.14, 2.74], "Si78": [1.71, 10.43, 4.16], "Si83": [0.54, 9.49, 8.74], "Si91": [-0.81, 10.9, 5.79], "Si92": [7.92, 7.51, 3.46], "Si98": [10.55, 7.4, 4.9], "Si103": [0.4, 2.29, 4.28], "Si110": [11.88, 8.82, 6.12]}}, {"charge": "0", "unpaired_electrons": 0, "carriers": "on or beside the defect", "lowest_of_the_charges_tried_at_fermi_levels": "above 1.82 eV and below 4.23 eV", "formation_energy_in_r2scan_ev": 6.18, "bonds_of_the_added_Si": "O at 1.63, O at 1.66, Si at 2.28, Si at 2.35 Å", "new_bonds_between_anions": ["O28–Si110 at 1.66 Å", "O44–Si110 at 1.63 Å"], "unpaired_electrons_tried_in_either_method": [0, 2], "starts": {"HSE06": 1, "r²SCAN": 20}, "largest_force_ev_per_angstrom": 0.014, "relaxed_positions_of_atoms_that_moved_over_0.15_angstrom": {"N13": [0.31, 0.59, 4.51], "O27": [10.44, 5.97, 5.67], "O28": [1.63, 9.22, 5.26], "O31": [3.07, 11.24, 4.0], "O34": [9.06, 7.9, 4.58], "O36": [5.28, 2.08, 3.44], "O37": [7.99, 1.66, 4.24], "O40": [0.52, 2.62, 2.72], "O41": [11.22, 8.83, 9.98], "O44": [0.53, 8.43, 7.5], "O52": [7.96, 8.72, 2.42], "O61": [1.34, 9.74, 2.74], "O66": [7.52, 2.57, 0.69], "O68": [8.42, 6.13, 2.74], "Si78": [1.67, 10.43, 4.17], "Si83": [0.52, 9.47, 8.72], "Si91": [-0.97, 10.95, 5.74], "Si92": [7.94, 7.49, 3.47], "Si98": [10.58, 7.44, 4.94], "Si103": [0.39, 2.26, 4.29], "Si110": [11.79, 8.98, 6.11]}}, {"charge": "−1", "unpaired_electrons": 1, "carriers": "on or beside the defect", "lowest_of_the_charges_tried_at_fermi_levels": "above 4.23 eV and below 5.43 eV", "formation_energy_in_r2scan_ev": 9.62, "correction_included_in_hse06_ev": 0.27, "bonds_of_the_added_Si": "O at 1.64, O at 1.66, Si at 2.27, Si at 2.38 Å", "new_bonds_between_anions": ["O28–Si110 at 1.66 Å", "O44–Si110 at 1.64 Å"], "shortest_new_or_shortened_unbridged_contacts_between_the_films_cations": ["Si91–Si106 at 2.51 Å"], "atoms_with_most_spin": [{"atom": "Si91", "spin": 0.62, "from_the_added_atom_angstrom": 2.4, "bonds": "N at 1.77, Si at 2.38, Si at 2.51 Å"}, {"atom": "Si110", "spin": 0.11}], "unpaired_electrons_tried_in_either_method": [1], "starts": {"HSE06": 1, "r²SCAN": 21}, "largest_force_ev_per_angstrom": 0.008, "relaxed_positions_of_atoms_that_moved_over_0.15_angstrom": {"N2": [5.68, 10.86, 4.77], "N4": [2.06, 9.84, 9.07], "N7": [3.87, 0.42, 9.41], "N13": [0.3, 0.82, 4.21], "N19": [6.62, 0.58, 10.57], "N20": [10.84, 3.36, 5.13], "O22": [8.18, 3.72, 5.19], "O23": [8.95, 4.62, 7.44], "O28": [1.36, 9.46, 5.25], "O30": [9.75, 2.74, 2.84], "O31": [3.02, 11.25, 3.97], "O32": [6.57, 0.45, 1.97], "O34": [8.97, 7.88, 4.52], "O36": [5.14, 2.04, 3.4], "O37": [7.83, 1.64, 4.01], "O40": [0.77, 2.96, 2.73], "O41": [11.17, 8.79, 9.95], "O44": [0.23, 8.64, 7.37], "O45": [1.51, 0.82, 11.02], "O47": [3.92, 4.29, 5.84], "O48": [0.97, 5.23, 4.48], "O49": [4.85, 1.77, 0.12], "O50": [1.91, 2.85, 5.01], "O54": [0.57, 4.47, 7.12], "O55": [4.03, 1.68, 5.8], "O57": [4.21, 10.07, 6.94], "O59": [4.29, 8.61, 4.79], "O60": [7.65, 6.26, 6.03], "O61": [1.32, 9.76, 2.67], "O64": [6.5, 8.78, 6.36], "O66": [7.41, 2.52, 0.72], "Si71": [6.37, 1.28, 0.61], "Si75": [5.16, 1.33, 10.01], "Si78": [1.56, 10.55, 4.06], "Si79": [3.09, 2.94, 6.06], "Si80": [4.28, 1.04, 4.35], "Si82": [3.72, 9.99, 8.48], "Si83": [0.43, 9.51, 8.69], "Si84": [5.22, 9.57, 5.73], "Si91": [-1.2, 11.18, 5.03], "Si92": [7.87, 7.49, 3.41], "Si100": [2.6, 10.66, 10.52], "Si103": [0.54, 2.48, 4.27], "Si104": [6.48, 1.03, 3.49], "Si106": [9.22, 2.56, 4.46], "Si110": [11.48, 9.31, 6.02]}}, {"charge": "−2", "unpaired_electrons": 0, "lowest_of_the_charges_tried_at_fermi_levels": "above 5.43 eV", "formation_energy_in_r2scan_ev": 14.39, "correction_included_in_hse06_ev": 1.26, "bonds_of_the_added_Si": "O at 1.69, O at 1.70, Si at 2.28, Si at 2.38 Å", "new_bonds_between_anions": ["O28–Si110 at 1.70 Å", "O44–Si110 at 1.69 Å"], "shortest_new_or_shortened_unbridged_contacts_between_the_films_cations": ["Si91–Si106 at 2.48 Å"], "unpaired_electrons_tried_in_either_method": [0], "starts": {"HSE06": 1, "r²SCAN": 12}, "largest_force_ev_per_angstrom": 0.037, "relaxed_positions_of_atoms_that_moved_over_0.15_angstrom": {"N2": [5.66, 10.86, 4.77], "N4": [2.06, 9.82, 9.1], "N7": [3.86, 0.43, 9.4], "N13": [0.27, 0.85, 4.15], "N19": [6.6, 0.58, 10.55], "N20": [10.86, 3.39, 5.16], "O22": [8.18, 3.71, 5.21], "O23": [8.94, 4.65, 7.46], "O26": [8.64, 9.91, 0.19], "O28": [1.29, 9.49, 5.27], "O30": [9.75, 2.77, 2.84], "O31": [2.99, 11.23, 4.0], "O32": [6.5, 0.44, 1.95], "O34": [8.95, 7.85, 4.53], "O36": [5.07, 2.03, 3.37], "O37": [7.74, 1.73, 3.94], "O40": [0.78, 3.01, 2.75], "O41": [11.17, 8.79, 9.96], "O43": [5.5, 2.47, 8.9], "O44": [0.28, 8.62, 7.38], "O45": [1.5, 0.83, 11.02], "O47": [3.91, 4.29, 5.85], "O48": [0.99, 5.27, 4.49], "O49": [4.84, 1.77, 0.1], "O50": [1.92, 2.84, 5.02], "O54": [0.58, 4.5, 7.13], "O55": [4.03, 1.69, 5.82], "O56": [10.55, 1.24, 10.54], "O57": [4.21, 10.07, 6.95], "O59": [4.28, 8.6, 4.8], "O60": [7.65, 6.26, 6.03], "O61": [1.33, 9.76, 2.66], "O63": [7.29, 9.05, 9.69], "O64": [6.49, 8.79, 6.36], "O66": [7.4, 2.51, 0.72], "O67": [10.51, 9.58, 1.9], "Si71": [6.35, 1.28, 0.59], "Si73": [11.5, 4.84, 5.76], "Si75": [5.15, 1.34, 9.99], "Si78": [1.5, 10.56, 4.07], "Si79": [3.09, 2.94, 6.07], "Si80": [4.23, 1.03, 4.36], "Si82": [3.71, 9.98, 8.48], "Si83": [0.43, 9.49, 8.7], "Si84": [5.21, 9.57, 5.73], "Si88": [7.74, 4.67, 6.41], "Si91": [-1.32, 11.06, 4.71], "Si92": [7.88, 7.49, 3.4], "Si98": [10.53, 7.64, 4.93], "Si100": [2.6, 10.66, 10.53], "Si103": [0.52, 2.48, 4.29], "Si104": [6.43, 1.05, 3.47], "Si106": [9.22, 2.5, 4.48], "Si110": [11.38, 9.41, 6.08]}}], "notes_on_the_results": {"warnings": ["HSE06 often shares a hole between two O in silica, as at five of our six sites of Al there, where spin resonance finds it on one."]}}